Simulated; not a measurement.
{"formula": "Cu3TaSe3S", "space_group": "R3m", "property": "Raman spectrum", "method": {"name": "harmonic modes at Γ, from force constants, Born charges and Raman tensors by perturbation theory in r²SCAN, with Placzek's formula for a powder's areas at 532 nm and 300 K, off resonance", "program": "The DFT code, with our own scripts for the modes, their symmetries and their areas", "known_error": "In our tests on 40 insulators, half of 110 measured Raman lines were met within 1.4%, and nine in ten within 7%; the line of largest area was the one that is measured strongest in 8 of 10 crystals (whose spectra we took from memory), and no efficiency was set against a measured one."}, "notes": ["Strongest means of largest area. Widths aren't calculated, and a narrow line may stand taller.", "Only a few kinds of bond are examined in naming a mode's motion, so it may also stretch others.", "Copper's filled 3d levels lie too high in r²SCAN, which often makes the gap far too narrow, so the electrons' response may be several times too large.", "Stability away from Γ wasn't calculated.", "The values leave out spin–orbit coupling.", "The remaining notes are on the crystal's structure and ground state.", "r²SCAN puts Cu's and Ag's filled d levels too high, so such a compound's gap is typically 0.6 to 1.1 eV too narrow, and can close."], "caution": "Some of these results are doubtful; see the notes after them.", "values": {"lines_allowed_by_symmetry": 12, "strongest_line_cm-1": 259, "strongest_line_percent_of_area": 41, "strongest_line_efficiency_1e-9_per_cm_per_sr": 1600, "total_efficiency_1e-9_per_cm_per_sr": 4000, "lines": [{"frequency_cm-1": 79, "symmetry": "E", "area_percent_of_strongest": "<1", "kinetic_energy_and_motion": "Cu 71%, Se 24%"}, {"frequency_cm-1": 120, "symmetry": "E", "area_percent_of_strongest": 29, "kinetic_energy_and_motion": "Cu 51%, Ta 33%, Se 15%"}, {"frequency_cm-1": 121, "symmetry": "A1", "area_percent_of_strongest": 16, "kinetic_energy_and_motion": "Ta 43%, Cu 42%"}, {"frequency_cm-1": 144, "symmetry": "E", "area_percent_of_strongest": 7, "kinetic_energy_and_motion": "Cu 60%, Se 35%"}, {"frequency_cm-1": 151, "symmetry": "A1", "area_percent_of_strongest": 3, "kinetic_energy_and_motion": "Cu 58%, Se 32%"}, {"frequency_cm-1": 164, "symmetry": "E", "area_percent_of_strongest": 21, "kinetic_energy_and_motion": "Se 74%, Cu 26%"}, {"frequency_cm-1": 177, "symmetry": "A1", "area_percent_of_strongest": 1, "kinetic_energy_and_motion": "Cu 65%, Se 35%"}, {"frequency_cm-1": 179, "symmetry": "E", "area_percent_of_strongest": 23, "kinetic_energy_and_motion": "Se 55%, Cu 43%"}, {"frequency_cm-1": 259, "symmetry": "A1", "area_percent_of_strongest": 100, "kinetic_energy_and_motion": "Se 86%"}, {"frequency_cm-1": 261, "symmetry": "E", "area_percent_of_strongest": 15, "kinetic_energy_and_motion": "S 81%; stretches Cu–S"}, {"frequency_cm-1": 284, "symmetry": "E", "area_percent_of_strongest": 2, "kinetic_energy_and_motion": "Se 54%, Ta 35%"}, {"frequency_cm-1": 404, "symmetry": "A1", "area_percent_of_strongest": 24, "kinetic_energy_and_motion": "S 86%; stretches Ta–S"}], "optical_modes_by_where_symmetry_allows_them": {"Raman and infrared": "5A1 + 7E", "neither Raman nor infrared": "2A2"}, "mean_electronic_permittivity": 6.4}, "structure": {"cell": {"a": 7.89, "c": 9.894}, "sites": [["Cu", "9b", 0.1637, 0.8363, 0], ["Ta", "3a", 0, 0, 0.1703], ["Se", "9b", 0.1689, 0.8311, 0.25], ["S", "3a", 0, 0, 0.9368]], "relaxed_in": "r²SCAN", "starting_structure": "a calculated one from the Materials Project"}, "ground_state": {"method": "r²SCAN", "program": "dft", "energy_above_hull_meV_per_atom": 0, "magnetic_order": "none"}, "notes_on_the_results": {"notes": ["In the vibration at 259 cm⁻¹, with the largest move of an atom taken as 0.1 Å, the first-order changes of length include +0.11 Å for Ta–Se (2.44 Å long) and +0.04 Å for Cu–Se (2.46 to 2.47 Å long).", "With a least direct gap of only 2.29 eV in r²SCAN, the Raman strengths are rough, and in our test a gap of 1.2 eV gave ZnO the wrong strongest line. They grow fast as a gap narrows, so any error in the gap shows in them, and a laser of 2.33 eV that is near the real gap, or above it, gives other strengths, by resonance.", "Polar modes are given at their transverse frequencies, with only the Raman area that is scattered within about 15 cm⁻¹ of those. Their longitudinal and oblique waves scatter at other frequencies, up to 411 cm⁻¹, and are left out of the lines, the total and the shares."]}, "run_times": {"this_property": ["r²SCAN DFPT Γ-point phonons, permittivity and Born charges with their ground state (8 atoms, 108 k-points, further k-points of its own for the field's response): 30 s on 16 vCPUs (AMD EPYC).", "r²SCAN DFPT Raman tensors and χ⁽²⁾ with their ground state (8 atoms, 4×4×4 k-mesh, 6×6×6 k-mesh for the density and further k-points of its own for the field's response): 72 s on 16 vCPUs (AMD EPYC).", "Together these used 27 vCPU-minutes."]}}